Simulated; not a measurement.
{"formula": "Ba2ZnSb2", "space_group": "Ibam", "property": "point defect", "of": {"defect": "Tb on Ba's site"}, "method": {"name": "HSE06 supercell at one k-point, with the atoms held where r²SCAN+rVV10 left them after a search in PBEsol, and corrected for its size, with the 4f electrons of Tb held in the core, as many as Tb³⁺ has", "program": "VASP 6.6.1, with our DFT code for the band gap and the permittivities, and pydefect 0.10.1 for the correction", "known_error": "This sort of defect wasn't checked systematically, but donors' levels deeper than 0.1 eV were 0.3 eV from measured ones on average, and anion vacancies' 0.5 eV; any level at which the 4f shell of Tb gains or loses an electron is missing, and so is any charge that needs one."}, "notes": ["Charges from +1 to −1 were calculated, in a supercell of 50 atoms whose images lie 13.1 Å apart. There, at one mean-value k-point, away from Γ, VASP relaxed eleven defect structures with PBEsol, and then, with r²SCAN+rVV10, the best at each charge that the defect held. A relaxation stops, often at its first step in the second functional, once it is predicted to gain under 4 meV more in the first or 8 meV in the second, and that gain is counted. One that runs out of steps may have up to 50 meV left. The size correction (after Kumagai and Oba) uses a static permittivity of 16 to 23 by axis.", "Only the nearest neighbours are listed, so longer bonds may be left out.", "A shallow level's depth isn't the hybrid's own, since the model takes its mass and permittivity from the study in r²SCAN.", "The remaining notes are on the crystal's structure and ground state.", "Without spin–orbit coupling, a narrow gap in r²SCAN+rVV10 of a compound of Sb, Te, Hg or Tl can be too wide as well as too narrow.", "With spin–orbit coupling a gap in r²SCAN+rVV10 is usually too narrow, so it needn't be nearer the real one than the gap without."], "caution": "Some of these results are doubtful; see the notes after them.", "values": {"host_band_gap_eV": 0.8, "stable_charges": [1, 0], "transition_levels": [{"charges": "+1/0", "above_valence_band_eV": 0.77, "below_conduction_band_eV": 0.03, "kind": "shallow donor"}]}, "structure": {"cell": {"a": 7.197, "b": 14.161, "c": 6.966}, "sites": [["Ba", "8j", 0.2038, 0.3632, 0], ["Zn", "4a", 0, 0, 0.25], ["Sb", "8j", 0.2054, 0.1104, 0]], "relaxed_in": "r²SCAN+rVV10", "starting_structure": "a measured one from the Crystallography Open Database"}, "ground_state": {"method": "r²SCAN+rVV10", "program": "our DFT code", "energy_above_hull_meV_per_atom": 0, "magnetic_order": "none"}, "notes_on_the_results": {"notes": ["VASP then ran HSE06 on two of the defect's structures and on the perfect cell, with the atoms held. Those are the states that were stable in r²SCAN or might become so, and the hybrid hasn't tested any other charge. The valence-band top is the perfect cell's highest level, moved by r²SCAN's step from its k-point to the true top, and the gap of 0.8 eV is HSE06's by our DFT code. These values leave out spin–orbit coupling, which narrows the ground state's gap by 0.20 eV.", "As the Fermi level rises through the gap, the defect's charge goes from +1 to 0. (+1/0) is shallow: no deeper state of its electron was found, and a hydrogen-like model with a calculated band mass of 0.64 free-electron masses binds it by roughly 0.025 eV. No negative state was found to be stable in the gap.", "Counting from the valence-band top, the study from r²SCAN+rVV10's energies, in the same gap, has (+1/0) shallow, about 0.025 eV from the conduction-band bottom by a hydrogen-like model.", "At a charge of +1, it has 2 Zn at 3.14 Å, 6 Sb at 3.18 to 3.57 Å and 2 Ba at 4.64 Å, where Ba had 2 Zn at 3.37 Å, 6 Sb at 3.56 to 3.63 Å and 2 Ba at 4.55 Å, and lies 0.3 Å off the site.", "The 4f electrons of Tb are held in the core, so any band edge, level or trapping that they would bring is left out. At a charge of −1 the extra electrons spread widely from each of the search's usual starting structures that settled in PBEsol, whose conduction band lies too low. So four distorted starting structures were relaxed again at a k-point where that band lies 0.13 eV higher. None gave a settled structure with those electrons localised in the gap. A DX centre isn't ruled out."]}, "run_times": {"this_property": ["Our DFT code, r²SCAN single point, 2 runs (10 atoms): 12 s (32 k-points) and 15 s (128 k-points) on 4 vCPUs (AMD EPYC).", "Our DFT code, r²SCAN single point with band energies (10 atoms, 72 k-points, bands at 80 k-points): 10 s on 16 vCPUs (AMD EPYC).", "Our DFT code, r²SCAN single point with band energies, 2 runs (10 atoms): 9 s (48 k-points, bands at 4 k-points) and 18 s (72 k-points, bands at 22 k-points) on 4 vCPUs.", "Our DFT code, HSE06 single point with band energies (10 atoms, 48 k-points, bands at 2 k-points): 3.6 min on 16 vCPUs (AMD EPYC).", "Our DFT code, r²SCAN DFPT Γ-point phonons, permittivity and Born charges with their ground state (10 atoms, 128 k-points, further k-points of its own for the field's response): 8.3 min on 4 vCPUs (Intel Xeon 6975P-C).", "pydefect, finite-size charge corrections, 13 runs: 2 to 3 s each on 4 vCPUs, summing to 34 s.", "Its runs, timed or not, include those on the perfect crystal, and the semilocal search for the defect's structures."]}}